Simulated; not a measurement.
{"formula": "GaAl2N3", "space_group": "Cc", "property": "large polarons", "method": {"name": "r²SCAN, by Fröhlich's model and Feynman's solution of it, from the band masses, the Born charges and the vibrations at Γ", "program": "dft", "known_error": "In our tests on six simple semiconductors and halides, the electrons' coupling lay within 20% of the value that follows from measurements in five (listed by Devreese, arXiv:cond-mat/0004497) and was half of it in CuCl (whose measured phonon we took from memory), and holes, edges of d or f bands and compounds of Pb, Bi or Po weren't tested."}, "notes": ["Masses are in electron masses, at the polar phonons' energy from each band edge, and α is the Fröhlich coupling. The model leaves out short-range forces, which can trap a carrier whatever its α.", "Here k is in the reciprocal vectors of the cell that is given.", "The remaining notes are on the crystal's structure and ground state.", "The gap in r²SCAN is typically 20 to 30% too narrow, by our tests."], "values": {"electron_frohlich_coupling": 0.611, "electron_polaron_binding_meV": 64, "electron_polaron_mass_m_e": 0.31, "hole_frohlich_coupling": 1.54, "hole_polaron_binding_meV": 162, "hole_polaron_mass_m_e": 2.0, "mean_longitudinal_polar_phonon_meV": 103}, "structure": {"cell": {"a": 5.403, "b": 9.359, "c": 5.404, "beta": 109.48}, "sites": [["Ga", "4a", 0, 0.0844, 0], ["Al", "4a", 0, 0.2512, 0.4998], ["Al", "4a", 0.4993, 0.0831, 0.4998], ["N", "4a", 0.3692, 0.4123, 0.118], ["N", "4a", 0.3716, 0.245, 0.6281], ["N", "4a", 0.3837, 0.083, 0.1286]], "relaxed_in": "r²SCAN", "starting_structure": "a calculated one from the Alexandria database"}, "ground_state": {"method": "r²SCAN", "program": "dft", "energy_above_hull_meV_per_atom": 18, "magnetic_order": "none"}, "notes_on_the_results": {"notes": ["ε∞ is 4.61 and ε₀ is 8.56, and 1/ε∞ − 1/ε₀, as a mean over directions, is 0.100. The longitudinal polar modes that screen most lie at about 107 meV.", "Electrons, at Γ: the conductivity mass is 0.28, and α uses ⟨√m⟩² = 0.28. Summed over the polar modes, α is 0.61, and with a mean phonon of 103 meV the length √(ħ/2mω) is 11.5 Å. The polaron is bound by 63.6 meV, and its mass is 0.31. Another valley at the zone-boundary point k = (0, 1, 0), 0.07 eV further from the gap, is left out.", "Holes, at Γ: the conductivity mass is 1.5, and α uses ⟨√m⟩² = 1.8, over 3 bands. Summed over the polar modes, α is 1.54, and with a mean phonon of 103 meV the length √(ħ/2mω) is 4.6 Å. That is only a few atomic spacings, so the model's values are rough. The polaron is bound by 162 meV, and its mass is 2.0. The bands' mixing, which is left out, would make the polaron heavier. By direction and band, the masses run from about 0.25 to 8.3 or more, so one mass stands for them only roughly.", "The remaining notes are on the crystal's structure and ground state.", "Another structure of this formula, one from the Materials Project in space group Cm, lies 12 meV per atom below the crystal."]}, "run_times": {"this_property": ["r²SCAN DFPT Γ-point phonons, permittivity and Born charges with their ground state (12 atoms, 80 k-points, further k-points of its own for the field's response): 26 s on 16 vCPUs (AMD EPYC).", "r²SCAN single point with band energies, 4 runs (12 atoms, 80 k-points): from 10 s (bands at 13 k-points) to 19 s (bands at 105 k-points) on 4 vCPUs (AMD EPYC), summing to 51 s.", "Together these used 10 vCPU-minutes."]}}